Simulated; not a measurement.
{"molecule": "SiH2(NSi2H6)", "what": "The cross section and rate for the ionisation of (disilylamido)dihydridosilicon by electrons, with its polarisability, in the gas", "formula": "H8NSi3", "ligands": {"NSi2H6": "disilylamido"}, "about": "Each species is calculated as one molecule in vacuum, in its lowest form found. Molecules are chosen to fill series, and some have never been made.", "series": ["The ions of SiH2X, in the gas", "The ions of SiHₙ(NSi2H6), in the gas"], "method": {"structure": "The lowest form found of the neutral, a doublet, from starts that the learned potential OrbMol-v2 proposed. It was relaxed in ωB97X-D3(BJ), in PySCF.", "cross_section": "The binary-encounter-Bethe (BEB) model of Kim and Rudd (Phys. Rev. A 50, 3954), a formula with no fitted constant, on the binding and kinetic energies of Hartree–Fock orbitals from PySCF 2.15.1. Those are in def2-TZVP. The level with the largest share (97%) of the orbital that ωB97X-D3(BJ)'s ion lacks is moved to ωB97M-V's vertical ionisation energy, as is any that lies above that, and the others keep Hartree–Fock's energies, which are often too deep. The rates depend strongly on those levels, so they're rougher than the peak. It's the total over all the ions that a collision gives, but leaves out excitation followed by autoionisation. Orbitals of like energies are listed together. Atoms beyond Ne have that basis uncontracted, and SBKJC core potentials, after Huo and Kim (Chem. Phys. Lett. 319, 576). Ionisation from those cores is left out.", "on_G₀W₀'s_levels": "The same sum, on ωB97X-D3(BJ)'s orbitals in that basis, with their binding energies from PySCF's G₀W₀ (density-fitted, by analytic continuation), and with no level moved. Each estimates a band of the photoelectron spectrum, without spin–orbit coupling, though beyond about 20 eV a real band often breaks up into satellites. Levels that DFT puts deeper than 40 eV only keep DFT's energies, and are marked so. A level's make-up is Löwdin's, in the free atoms' orbitals. Each spin has levels of its own, which only roughly stand for the ion's multiplets.", "dipole_and_polarisability": "ωB97M-V without its VV10 term, in PySCF, with all electrons in x2c-TZVPPall and diffuse functions. The polarisability is the electronic part alone, from the dipole in small static fields."}, "checks_against_measurements": ["On 13 measured peak cross sections of main-group molecules (etchants, CO2 and halides of Si, Ga, Ge and Sn), BEB on Hartree–Fock's levels is off by a mean of 1.54 Å² (20.6%), and it misses the limits that were set beforehand (20% in values, 50% in their differences, and 85% of those with the right sign). Its mean signed error is -9.8%, and its largest is 3.71 Å². Its differences between related molecules are 38% off, and 10 of the 11 that are clearly not zero have the right sign. On those 13, BEB on G₀W₀'s levels is off by 22.7%, and misses the limits too. On 7 more (alcohols, oxides of nitrogen and C2H2), which are too few to judge, the two are off by 12.5% and 20.6%, or 16.1% and 19.5% with a rough value for SiMe4.", "The rates, and the cross sections away from the peak, aren't checked.", "On 240 measured photoelectron bands up to 20 eV, of 50 small closed-shell molecules with no metal (matched in order), G₀W₀ is off by a mean of 0.24 eV (1.6%) and at most 1.0 eV, which passes the limit of 3% that was set beforehand. On 58 measured first bands of closed shells, many with heavy atoms, G₀W₀ is off by a mean of 0.15 eV (1.3%) and at most 0.5 eV, which passes the limit of 3% that was set beforehand. Radicals' aren't checked.", "On 16 measured polarisabilities (of hydrides, halides, three metallocenes and OsO4), ωB97M-V is off by a mean of 0.31 Å³ (3.6%), which passes the limit of 6% that was set beforehand, as do its trends. It had no case like this one, so this counts as unchecked."], "vertical_ionisation_energy_eV": {"ωB97M-V": 7.68, "PBE0-D3(BJ)": 7.8, "r²SCAN-D4": 7.82, "B2GP-PLYP-D3(BJ)": 7.7, "CCSD(T)": 7.73}, "Hartree–Fock_orbitals_[binding_eV,kinetic_eV,electrons]": [[8.7, 19.7, 1, "moved to the ionisation energy"], [11.1, 30.9, 1], [11.7, 25.9, 1], [12.8, 16.4, 2], [13.1, 21.0, 4], [13.2, 15.0, 2], [14.4, 19.2, 1], [14.8, 21.1, 2], [15.1, 23.3, 3], [17.7, 15.3, 1], [18.3, 14.2, 1], [19.8, 16.2, 1], [20.3, 15.0, 3], [30.9, 45.1, 2], [422.9, 601.8, 2]], "BEB_cross_section_Å²": {"8 eV": 0.0514, "10 eV": 0.389, "12 eV": 0.744, "15 eV": 2.14, "20 eV": 5.51, "30 eV": 10.2, "50 eV": 13.4, "70 eV": 13.7, "100 eV": 12.9, "200 eV": 9.74, "500 eV": 5.48, "1000 eV": 3.26}, "its_peak": {"eV": 64, "Å²": 13.8}, "BEB_rate_coefficient_for_Maxwellian_electrons_m³_per_s": {"kT = 2 eV": {"value": 5.2e-16, "with_the_methods'_highest_and_lowest_ionisation_energies": [4.8e-16, 5.2e-16]}, "kT = 3 eV": {"value": 3.4e-15, "with_the_methods'_highest_and_lowest_ionisation_energies": [3.3e-15, 3.4e-15]}, "kT = 5 eV": {"value": 2.1e-14, "with_the_methods'_highest_and_lowest_ionisation_energies": [2e-14, 2.1e-14]}, "kT = 10 eV": {"value": 1e-13, "with_the_methods'_highest_and_lowest_ionisation_energies": [1e-13, 1e-13]}}, "on_G₀W₀'s_levels": {"G₀W₀_levels_[binding_eV,kinetic_eV,electrons,make-up]": [[8.1, 19.8, 1, "58% Si 3p"], [10.4, 31.0, 1, "55% N 2p, 32% H 1s"], [10.9, 27.4, 1, "42% N 2p, 35% H 1s"], [12.3, 16.4, 2, "64% H 1s, 32% Si 3p"], [12.5, 22.0, 4, "48% H 1s, 30% Si 3p"], [12.8, 15.0, 2, "60% H 1s, 37% Si 3p"], [13.7, 19.8, 2, "35% Si 3p, 32% H 1s"], [14.0, 20.9, 1, "34% H 1s, 32% Si 3p"], [14.2, 23.0, 3, "32% N 2p, 31% Si 3p"], [16.8, 15.8, 2, "47% H 1s, 34% Si 3s"], [18.4, 15.5, 2, "40% Si 3s, 29% N 2p"], [18.7, 14.5, 2, "40% Si 3s, 29% H 1s"], [26.1, 44.9, 2, "62% N 2s"], [391.9, 601.4, 2, "100% N 1s", "DFT's"]], "BEB_cross_section_Å²": {"10 eV": 0.276, "12 eV": 0.703, "15 eV": 2.61, "20 eV": 6.43, "30 eV": 11.5, "50 eV": 14.7, "70 eV": 14.9, "100 eV": 14.0, "200 eV": 10.5, "500 eV": 5.85, "1000 eV": 3.48}, "its_peak": {"eV": 62, "Å²": 15.0}, "BEB_rate_coefficient_for_Maxwellian_electrons_m³_per_s": {"kT = 2 eV": 5e-16, "kT = 3 eV": 3.7e-15, "kT = 5 eV": 2.3e-14, "kT = 10 eV": 1.2e-13}, "agreement": "Its first level, at 8.12 eV, is 6% above ωB97M-V's vertical ionisation energy. Its peak is 9% above that on Hartree–Fock's levels, and its rate at kT = 3 eV is 8% above theirs."}, "in_ωB97M-V": {"dipole_moment_D": 0.27, "mean_polarisability_Å³": 13.6}, "atoms_in_ωB97X-D3(BJ)_Å": "Si 0.000 0.000 0.000; H 0.245 1.057 1.025; H -0.788 0.554 -1.143; Si 1.683 -0.814 -2.360; N 1.507 -0.568 -0.647; Si 2.848 -0.958 0.386; H 0.537 -1.587 -2.895; H 2.941 -1.573 -2.572; H 1.764 0.477 -3.085; H 3.175 -2.403 0.315; H 2.470 -0.605 1.776; H 4.052 -0.189 -0.016", "run_times": ["ωB97X-D3(BJ) relaxations of a neutral species, with its vibrations, and its single points in four functionals and with spin–orbit coupling, and its ions at that structure, its Hartree–Fock orbitals and its dipole in small fields, in PySCF (12 atoms): 788 s on 4 vCPUs (Intel Xeon).", "ωB97X-D3(BJ) single points of a neutral and its cation, with the neutral's Hartree–Fock orbitals and G0W0 levels, in PySCF (12 atoms): 52 s on 4 vCPUs (AMD EPYC)."]}